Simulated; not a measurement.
{"formula": "AgGaSnSe4", "space_group": "I-4", "property": "orbital make-up of the electronic states", "method": {"name": "r²SCAN+rVV10, with Löwdin's projections of the states", "program": "our DFT code", "known_error": "In our tests on 61 crystals, our DFT code and VASP agreed within 0.05 eV on a centre and 1 point on a share nine times in ten, but another choice of orbitals often changes a share by 10 to 60% of itself, and typically moves a centre by 0.1 eV, or by 0.3 for an early metal's d and 0.7 for a metal's p."}, "notes": ["Our DFT code projects the states on free atoms' orbitals, made orthogonal by Löwdin's method, and our own script averages over energy, so counts and shares are approximate.", "A shell's centre is the mean energy of the middle 80% of its filled states, over all its element's atoms, and its marks are the means around their 10% and 90% points. Its count includes its share of the bonds, so a formally empty shell has one too.", "Energies are from the valence-band top, and states are counted down to −12 eV, or −17 for Ga 4s, Ga 4p, Sn 5s, Sn 5p and Se 4p. A shell may have gaps between its marks, so its centre is a mean and needn't be a level. Weight in a distant band can pull a mark far out, and the centre too.", "The shares of the highest filled and the lowest empty state are means over any states that are degenerate with them. Those within 0.3 eV can differ, since a flatter band nearby can outweigh that state.", "The rest of the states lies in shells that aren't named, such as most elements' outer s, or in no orbital, as between the atoms. Most metals' empty p shells aren't projected on, so their neighbours' counts and shares take in part of that weight.", "These states are calculated without spin–orbit coupling, which would split Se 4p and Sn 5p.", "The remaining notes are on the crystal's structure and ground state.", "r²SCAN+rVV10 puts Cu's and Ag's filled d levels too high, so such a compound's gap is typically 0.6 to 1.1 eV too narrow, and can close."], "values": {"filled_shells": {"Ag 4d": {"electrons_per_atom": 9.8, "centre_eV": -2.96, "lower_mark_eV": -3.9, "upper_mark_eV": -1.0}, "Ga 4s": {"electrons_per_atom": 1.0, "centre_eV": -7.27, "lower_mark_eV": -13.5, "upper_mark_eV": -4.2}, "Ga 4p": {"electrons_per_atom": 1.8, "centre_eV": null, "lower_mark_eV": null, "upper_mark_eV": -1.4}, "Sn 5s": {"electrons_per_atom": 1.3, "centre_eV": -7.87, "lower_mark_eV": -13.4, "upper_mark_eV": -5.1}, "Sn 5p": {"electrons_per_atom": 2.0, "centre_eV": null, "lower_mark_eV": null, "upper_mark_eV": -1.7}, "Se 4p": {"electrons_per_atom": 4.5, "centre_eV": -2.42, "lower_mark_eV": -5.3, "upper_mark_eV": -0.4}}, "shares_within_0.3_eV_of_the_valence_band_top_percent": {"Se 4p": 78, "Ag 4d": 16, "Ga 4p": 1, "Sn 5p": 1, "the rest": 3}, "shares_within_0.3_eV_of_the_conduction_band_bottom_percent": {"Se 4p": 50, "Sn 5s": 24, "Ga 4s": 5, "the rest": 19}, "shares_of_the_highest_filled_state_percent": {"Se 4p": 82, "Ag 4d": 14, "Ga 4p": 1, "the rest": 3}, "shares_of_the_lowest_empty_state_percent": {"Se 4p": 44, "Sn 5s": 24, "Ga 4s": 7, "the rest": 25}}, "structure": {"cell": {"a": 5.834, "c": 10.883}, "sites": [["Ag", "2a", 0, 0, 0], ["Ga", "2b", 0, 0, 0.5], ["Sn", "2c", 0, 0.5, 0.25], ["Se", "8g", 0.2153, 0.2519, 0.6329]], "relaxed_in": "r²SCAN+rVV10", "starting_structure": "a calculated one from the Materials Project"}, "ground_state": {"method": "r²SCAN+rVV10", "program": "our DFT code", "energy_above_hull_meV_per_atom": 10, "magnetic_order": "none"}, "notes_on_the_results": {"notes": ["Part of Ga 4p lies far down, among the s bands, which pull its lower mark down to −12.9 eV, and can pull its centre too, which comes out at −5.63 eV, so neither is given as a value.", "Part of Sn 5p lies far down, among the s bands, which pull its lower mark down to −12.8 eV, and can pull its centre too, which comes out at −4.86 eV, so neither is given as a value."]}, "run_times": {"this_property": ["Our DFT code, r²SCAN+rVV10 single point with density of states (7 atoms, 5×5×5 k-mesh, 11×11×11 k-mesh for the density of states): 24 s on 16 vCPUs (AMD EPYC)."]}}